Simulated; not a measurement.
{"material": "amorphous Al₀.₈Zr₀.₂O₁.₃₇N₀.₁₅ on GaN", "family": "amorphous insulators on GaN and silicon carbide", "design": {"channel": "GaN", "host": "Al", "guest": "Zr", "share": 0.2, "nitrogen": 0.1}, "what": "one periodic stack of amorphous Al₀.₈Zr₀.₂O₁.₃₇N₀.₁₅ and GaN(0001), with two interfaces", "formula": "Al40Ga120Zr10H18N128O77", "method": "Quenched from the melt with the learned potential PET-MAD, and partly relaxed in r²SCAN with the channel's inner planes held. The barriers use this stack's line-up, HSE06 edges for the channel, and dielectric-dependent PBE0 edges for the vibrating glass. The channel is two mirrored halves, whose backs are capped with hydrogen and face each other across a gap.", "check_against_measurements": {"summary": "Barriers for holes were compared with 18 photoemission values from three groups, mostly of simple oxides on GaN. A change of insulator within one group's values was 0.63 eV off, against 1.03 eV for predicting no change, but among the metal oxides alone it was hardly better than predicting no change. Barriers for electrons failed the same check (1.6 eV off, no better than no change), and oxynitrides, the interface's own dipole and the other properties are unchecked.", "properties": {"barrier for holes": {"bar": "missed, with an error in a change of 0.63 eV, where 0.5 was allowed and predicting no change gives 1.03", "least_change_taken_as_resolved": "0.65 eV"}}, "failed": {"barrier for electrons": "an error in a change of 1.63 eV, against a bar of 0.50 and 1.60 for predicting no change"}}, "caveats": ["The hybrid's gaps of these glasses can miss those of real films by about 2 eV either way. Silica's is 9.9 eV against a measured 8.9 (Afanas'ev and Stesmans, 2000), and MgO's barriers on GaN are 2.3 eV for holes and 0.1 for electrons, against a measured 1.2 and 2.8 (Supardan and colleagues, 2019)."], "caution": "Some of these results are doubtful; see the notes after them.", "against_photoemission": "This very pair wasn't compared. In the check's Al₂O₃ on GaN, the insulator's conduction edge over the channel's valence edge is 0.13 eV above the median of 3 series of measurements (whose values span 0.8 eV), and the barrier for holes is within 0.1 eV of the median of 2 series of measurements (whose values span 0.8 eV). Nitrogen moves the valence edge, and this design may miss by another amount.", "quench_ps": 13.8, "barriers_ev": {"electrons": 2.221, "holes": 0.772}, "r2scan_gap_at_one_k_point_ev": 1.127, "largest_force_left_ev_angstrom": 0.071, "structure_from_learned_potential": {"lattice_angstrom": [[9.567, 5.524, 0.0], [-9.567, 5.524, 0.0], [0.0, 0.0, 45.859]], "sites_fractional": [["Ga", 0.0006, 0.5054, 0.6125], ["Ga", 0.1684, 0.8399, 0.6108], ["Ga", 0.0005, 0.008, 0.6128], ["Ga", 0.1655, 0.3454, 0.6144], ["Ga", 0.3362, 0.6695, 0.6134], ["Ga", 0.3348, 0.1729, 0.61], ["Ga", 0.5054, 0.5029, 0.6095], ["Ga", 0.6671, 0.834, 0.6097], ["Ga", 0.5072, 0.0029, 0.6109], ["Ga", 0.6664, 0.3296, 0.6108], ["Ga", 0.8386, 0.6701, 0.6103], ["Ga", 0.8377, 0.178, 0.6104], ["N", 0.1702, 0.6723, 0.5989], ["N", 0.3377, 0.0049, 0.5987], ["N", 0.1667, 0.1756, 0.599], ["N", 0.3372, 0.5036, 0.5988], ["N", 0.4994, 0.8322, 0.597], ["N", 0.5012, 0.3346, 0.5967], ["N", 0.672, 0.6696, 0.5967], ["N", 0.8342, 0.0053, 0.5989], ["N", 0.6687, 0.1679, 0.5958], ["N", 0.8318, 0.5003, 0.5979], ["N", 0.0014, 0.8412, 0.5975], ["N", 0.004, 0.3428, 0.5968], ["Ga", 0.1673, 0.6669, 0.5557], ["Ga", 0.3343, 0.0005, 0.5552], ["Ga", 0.1662, 0.1685, 0.5557], ["Ga", 0.333, 0.5002, 0.5557], ["Ga", 0.4992, 0.8326, 0.5549], ["Ga", 0.5005, 0.3333, 0.5544], ["Ga", 0.6675, 0.6668, 0.5544], ["Ga", 0.8339, 0.001, 0.5553], ["Ga", 0.6669, 0.1667, 0.5543], ["Ga", 0.8332, 0.4995, 0.5551], ["Ga", 0.0001, 0.8347, 0.5549], ["Ga", 0.001, 0.3349, 0.555], ["N", 0.0, 0.5, 0.5412], ["N", 0.1667, 0.8333, 0.5412], ["N", 0.0, 0.0, 0.5412], ["N", 0.1667, 0.3333, 0.5412], ["N", 0.3333, 0.6667, 0.5412], ["N", 0.3333, 0.1667, 0.5412], ["N", 0.5, 0.5, 0.5412], ["N", 0.6667, 0.8333, 0.5412], ["N", 0.5, 0.0, 0.5412], ["N", 0.6667, 0.3333, 0.5412], ["N", 0.8333, 0.6667, 0.5412], ["N", 0.8333, 0.1667, 0.5412], ["Ga", 0.0, 0.5, 0.4986], ["Ga", 0.1667, 0.8333, 0.4986], ["Ga", 0.0, 0.0, 0.4986], ["Ga", 0.1667, 0.3333, 0.4986], ["Ga", 0.3333, 0.6667, 0.4986], ["Ga", 0.3333, 0.1667, 0.4986], ["Ga", 0.5, 0.5, 0.4986], ["Ga", 0.6667, 0.8333, 0.4986], ["Ga", 0.5, 0.0, 0.4986], ["Ga", 0.6667, 0.3333, 0.4986], ["Ga", 0.8333, 0.6667, 0.4986], ["Ga", 0.8333, 0.1667, 0.4986], ["N", 0.1667, 0.6667, 0.4846], ["N", 0.3333, 1.0, 0.4846], ["N", 0.1667, 0.1667, 0.4846], ["N", 0.3333, 0.5, 0.4846], ["N", 0.5, 0.8333, 0.4846], ["N", 0.5, 0.3333, 0.4846], ["N", 0.6667, 0.6667, 0.4846], ["N", 0.8333, 1.0, 0.4846], ["N", 0.6667, 0.1667, 0.4846], ["N", 0.8333, 0.5, 0.4846], ["N", 0.0, 0.8333, 0.4846], ["N", 1.0, 0.3333, 0.4846], ["Ga", 0.1667, 0.6667, 0.4419], ["Ga", 0.3333, 1.0, 0.4419], ["Ga", 0.1667, 0.1667, 0.4419], ["Ga", 0.3333, 0.5, 0.4419], ["Ga", 0.5, 0.8333, 0.4419], ["Ga", 0.5, 0.3333, 0.4419], ["Ga", 0.6667, 0.6667, 0.4419], ["Ga", 0.8333, 1.0, 0.4419], ["Ga", 0.6667, 0.1667, 0.4419], ["Ga", 0.8333, 0.5, 0.4419], ["Ga", 0.0, 0.8333, 0.4419], ["Ga", 1.0, 0.3333, 0.4419], ["N", 0.0, 0.5, 0.428], ["N", 0.1667, 0.8333, 0.428], ["N", 0.0, 0.0, 0.428], ["N", 0.1667, 0.3333, 0.428], ["N", 0.3333, 0.6667, 0.428], ["N", 0.3333, 0.1667, 0.428], ["N", 0.5, 0.5, 0.428], ["N", 0.6667, 0.8333, 0.428], ["N", 0.5, 0.0, 0.428], ["N", 0.6667, 0.3333, 0.428], ["N", 0.8333, 0.6667, 0.428], ["N", 0.8333, 0.1667, 0.428], ["Ga", 0.0, 0.5, 0.3853], ["Ga", 0.1667, 0.8333, 0.3853], ["Ga", 0.0, 0.0, 0.3853], ["Ga", 0.1667, 0.3333, 0.3853], ["Ga", 0.3333, 0.6667, 0.3853], ["Ga", 0.3333, 0.1667, 0.3853], ["Ga", 0.5, 0.5, 0.3853], ["Ga", 0.6667, 0.8333, 0.3853], ["Ga", 0.5, 0.0, 0.3853], ["Ga", 0.6667, 0.3333, 0.3853], ["Ga", 0.8333, 0.6667, 0.3853], ["Ga", 0.8333, 0.1667, 0.3853], ["N", 0.1667, 0.6667, 0.3713], ["N", 0.3333, 1.0, 0.3713], ["N", 0.1667, 0.1667, 0.3713], ["N", 0.3333, 0.5, 0.3713], ["N", 0.5, 0.8333, 0.3713], ["N", 0.5, 0.3333, 0.3713], ["N", 0.6667, 0.6667, 0.3713], ["N", 0.8333, 1.0, 0.3713], ["N", 0.6667, 0.1667, 0.3713], ["N", 0.8333, 0.5, 0.3713], ["N", 0.0, 0.8333, 0.3713], ["N", 1.0, 0.3333, 0.3713], ["H", 0.3333, 1.0, 0.3491], ["H", 0.1667, 0.1667, 0.3491], ["H", 0.3333, 0.5, 0.3491], ["H", 0.5, 0.8333, 0.3491], ["H", 0.6667, 0.6667, 0.3491], ["H", 0.6667, 0.1667, 0.3491], ["H", 0.8333, 0.5, 0.3491], ["H", 0.0, 0.8333, 0.3491], ["H", 1.0, 0.3333, 0.3491], ["Ga", 0.0033, 0.5067, 0.9963], ["Ga", 0.1665, 0.8326, 0.0031], ["Ga", 0.0012, 0.9987, 0.0006], ["Ga", 0.1547, 0.3344, 0.9952], ["Ga", 0.3343, 0.6716, 0.9995], ["Ga", 0.332, 0.1713, 0.0047], ["Ga", 0.5002, 0.504, 0.9973], ["Ga", 0.6631, 0.8317, 0.9974], ["Ga", 0.5032, 0.0068, 0.0017], ["Ga", 0.6754, 0.3384, 0.0031], ["Ga", 0.8309, 0.6689, 0.0006], ["Ga", 0.8316, 0.1668, 0.0], ["N", 0.1675, 0.6675, 0.0146], ["N", 0.3333, 0.0028, 0.0148], ["N", 0.1644, 0.1711, 0.014], ["N", 0.3295, 0.4988, 0.0113], ["N", 0.5023, 0.8391, 0.0137], ["N", 0.503, 0.3368, 0.014], ["N", 0.6635, 0.668, 0.0138], ["N", 0.8323, 0.9977, 0.0123], ["N", 0.668, 0.1688, 0.0155], ["N", 0.8381, 0.5068, 0.0143], ["N", 0.0, 0.8333, 0.0151], ["N", 0.9954, 0.337, 0.0133], ["Ga", 0.1663, 0.6652, 0.0566], ["Ga", 0.3336, 0.9999, 0.0575], ["Ga", 0.1652, 0.168, 0.0566], ["Ga", 0.3323, 0.4989, 0.0549], ["Ga", 0.5006, 0.8334, 0.0563], ["Ga", 0.5013, 0.3354, 0.0569], ["Ga", 0.6659, 0.6668, 0.0561], ["Ga", 0.8324, 0.9991, 0.0558], ["Ga", 0.6674, 0.1668, 0.0575], ["Ga", 0.8359, 0.5019, 0.0566], ["Ga", 0.9996, 0.8331, 0.0572], ["Ga", 0.0002, 0.3346, 0.0556], ["N", 0.0, 0.5, 0.0706], ["N", 0.1667, 0.8333, 0.0706], ["N", 0.0, 0.0, 0.0706], ["N", 0.1667, 0.3333, 0.0706], ["N", 0.3333, 0.6667, 0.0706], ["N", 0.3333, 0.1667, 0.0706], ["N", 0.5, 0.5, 0.0706], ["N", 0.6667, 0.8333, 0.0706], ["N", 0.5, 0.0, 0.0706], ["N", 0.6667, 0.3333, 0.0706], ["N", 0.8333, 0.6667, 0.0706], ["N", 0.8333, 0.1667, 0.0706], ["Ga", 0.0, 0.5, 0.1133], ["Ga", 0.1667, 0.8333, 0.1133], ["Ga", 0.0, 0.0, 0.1133], ["Ga", 0.1667, 0.3333, 0.1133], ["Ga", 0.3333, 0.6667, 0.1133], ["Ga", 0.3333, 0.1667, 0.1133], ["Ga", 0.5, 0.5, 0.1133], ["Ga", 0.6667, 0.8333, 0.1133], ["Ga", 0.5, 0.0, 0.1133], ["Ga", 0.6667, 0.3333, 0.1133], ["Ga", 0.8333, 0.6667, 0.1133], ["Ga", 0.8333, 0.1667, 0.1133], ["N", 0.1667, 0.6667, 0.1272], ["N", 0.3333, 1.0, 0.1272], ["N", 0.1667, 0.1667, 0.1272], ["N", 0.3333, 0.5, 0.1272], ["N", 0.5, 0.8333, 0.1272], ["N", 0.5, 0.3333, 0.1272], ["N", 0.6667, 0.6667, 0.1272], ["N", 0.8333, 1.0, 0.1272], ["N", 0.6667, 0.1667, 0.1272], ["N", 0.8333, 0.5, 0.1272], ["N", 0.0, 0.8333, 0.1272], ["N", 1.0, 0.3333, 0.1272], ["Ga", 0.1667, 0.6667, 0.1699], ["Ga", 0.3333, 1.0, 0.1699], ["Ga", 0.1667, 0.1667, 0.1699], ["Ga", 0.3333, 0.5, 0.1699], ["Ga", 0.5, 0.8333, 0.1699], ["Ga", 0.5, 0.3333, 0.1699], ["Ga", 0.6667, 0.6667, 0.1699], ["Ga", 0.8333, 1.0, 0.1699], ["Ga", 0.6667, 0.1667, 0.1699], ["Ga", 0.8333, 0.5, 0.1699], ["Ga", 0.0, 0.8333, 0.1699], ["Ga", 1.0, 0.3333, 0.1699], ["N", 0.0, 0.5, 0.1839], ["N", 0.1667, 0.8333, 0.1839], ["N", 0.0, 0.0, 0.1839], ["N", 0.1667, 0.3333, 0.1839], ["N", 0.3333, 0.6667, 0.1839], ["N", 0.3333, 0.1667, 0.1839], ["N", 0.5, 0.5, 0.1839], ["N", 0.6667, 0.8333, 0.1839], ["N", 0.5, 0.0, 0.1839], ["N", 0.6667, 0.3333, 0.1839], ["N", 0.8333, 0.6667, 0.1839], ["N", 0.8333, 0.1667, 0.1839], ["Ga", 0.0, 0.5, 0.2265], ["Ga", 0.1667, 0.8333, 0.2265], ["Ga", 0.0, 0.0, 0.2265], ["Ga", 0.1667, 0.3333, 0.2265], ["Ga", 0.3333, 0.6667, 0.2265], ["Ga", 0.3333, 0.1667, 0.2265], ["Ga", 0.5, 0.5, 0.2265], ["Ga", 0.6667, 0.8333, 0.2265], ["Ga", 0.5, 0.0, 0.2265], ["Ga", 0.6667, 0.3333, 0.2265], ["Ga", 0.8333, 0.6667, 0.2265], ["Ga", 0.8333, 0.1667, 0.2265], ["N", 0.1667, 0.6667, 0.2405], ["N", 0.3333, 1.0, 0.2405], ["N", 0.1667, 0.1667, 0.2405], ["N", 0.3333, 0.5, 0.2405], ["N", 0.5, 0.8333, 0.2405], ["N", 0.5, 0.3333, 0.2405], ["N", 0.6667, 0.6667, 0.2405], ["N", 0.8333, 1.0, 0.2405], ["N", 0.6667, 0.1667, 0.2405], ["N", 0.8333, 0.5, 0.2405], ["N", 0.0, 0.8333, 0.2405], ["N", 1.0, 0.3333, 0.2405], ["H", 0.3333, 1.0, 0.2627], ["H", 0.1667, 0.1667, 0.2627], ["H", 0.3333, 0.5, 0.2627], ["H", 0.5, 0.8333, 0.2627], ["H", 0.6667, 0.6667, 0.2627], ["H", 0.6667, 0.1667, 0.2627], ["H", 0.8333, 0.5, 0.2627], ["H", 0.0, 0.8333, 0.2627], ["H", 1.0, 0.3333, 0.2627], ["O", 0.9092, 0.1006, 0.9089], ["O", 0.9046, 0.5329, 0.7474], ["O", 0.1078, 0.5028, 0.8088], ["O", 0.0083, 0.2282, 0.6971], ["Al", 0.5752, 0.3801, 0.887], ["O", 0.1159, 0.5161, 0.6977], ["Al", 0.2664, 0.5301, 0.6784], ["N", 0.0124, 0.5338, 0.9558], ["O", 0.164, 0.1144, 0.9113], ["O", 0.5502, 0.4933, 0.649], ["Al", 0.8063, 0.3015, 0.8747], ["O", 0.8152, 0.92, 0.8686], ["N", 0.5889, 0.9856, 0.9114], ["O", 0.1404, 0.8565, 0.6509], ["Al", 0.724, 0.0829, 0.8237], ["Al", 0.2034, 0.5215, 0.7757], ["Al", 0.8622, 0.6341, 0.7733], ["O", 0.6491, 0.2858, 0.7512], ["Al", 0.3338, 0.0136, 0.9484], ["O", 0.3652, 0.6835, 0.654], ["O", 0.1085, 0.0156, 0.8654], ["O", 0.6839, 0.3422, 0.9619], ["Al", 0.9833, 0.0013, 0.8935], ["O", 0.5638, 0.5326, 0.8888], ["N", 0.8984, 0.6833, 0.8534], ["Al", 0.6623, 0.3032, 0.7133], ["O", 0.3654, 0.0113, 0.8598], ["Al", 0.2775, 0.0901, 0.8848], ["O", 0.3337, 0.7113, 0.9608], ["O", 0.0457, 0.4031, 0.7516], ["O", 0.7588, 0.1318, 0.8606], ["N", 0.8227, 0.2972, 0.9148], ["Al", 0.1745, 0.6894, 0.9388], ["O", 0.0475, 0.7247, 0.7055], ["O", 0.8125, 0.3287, 0.6941], ["O", 0.9656, 0.4115, 0.8554], ["O", 0.446, 0.9499, 0.7533], ["Zr", 0.8083, 0.7956, 0.8309], ["O", 0.27, 0.4956, 0.8573], ["O", 0.0244, 0.0371, 0.6542], ["O", 0.792, 0.15, 0.9605], ["Al", 0.9394, 0.2356, 0.9357], ["Al", 0.1404, 0.8974, 0.7944], ["O", 0.5682, 0.5723, 0.7511], ["O", 0.286, 0.859, 0.8046], ["Al", 0.4828, 0.8027, 0.9346], ["O", 0.3268, 0.0035, 0.9112], ["O", 0.4952, 0.8104, 0.7039], ["O", 0.0435, 0.9889, 0.9612], ["O", 0.332, 0.182, 0.652], ["Al", 0.4081, 0.9236, 0.8332], ["Zr", 0.8302, 0.3396, 0.7686], ["Al", 0.1121, 0.0882, 0.8321], ["O", 0.6191, 0.2729, 0.6494], ["O", 0.7627, 0.9553, 0.8089], ["O", 0.537, 0.2656, 0.9165], ["O", 0.778, 0.5371, 0.9121], ["Al", 0.8388, 0.0501, 0.7748], ["Al", 0.503, 0.3232, 0.6644], ["O", 0.3699, 0.4845, 0.698], ["O", 0.0189, 0.7134, 0.7952], ["O", 0.0068, 0.9368, 0.8109], ["O", 0.0568, 0.7296, 0.9162], ["Zr", 0.9593, 0.5674, 0.8282], ["Al", 0.066, 0.5897, 0.7275], ["Al", 0.9144, 0.6888, 0.8928], ["Al", 0.1781, 0.0262, 0.6657], ["Al", 0.6829, 0.1549, 0.6704], ["O", 0.8496, 0.2277, 0.6489], ["O", 0.4027, 0.2585, 0.8677], ["Al", 0.1606, 0.1595, 0.947], ["O", 0.1829, 0.8538, 0.961], ["O", 0.2671, 0.1115, 0.8121], ["O", 0.1486, 0.4028, 0.6516], ["O", 0.4857, 0.3754, 0.8071], ["O", 0.6687, 0.3341, 0.8604], ["Al", 0.7734, 0.796, 0.7292], ["O", 0.9058, 0.8327, 0.9114], ["O", 0.6511, 0.79, 0.6496], ["N", 0.1032, 0.2799, 0.9561], ["O", 0.7273, 0.9025, 0.7495], ["O", 0.3185, 0.7638, 0.9121], ["Al", 0.4129, 0.92, 0.8912], ["Al", 0.1118, 0.396, 0.8382], ["Al", 0.9159, 0.0524, 0.6842], ["O", 0.847, 0.6818, 0.6522], ["O", 0.0258, 0.1405, 0.761], ["O", 0.6235, 0.7985, 0.9579], ["Al", 0.978, 0.3714, 0.6742], ["O", 0.9913, 0.5359, 0.6521], ["Al", 0.0036, 0.8232, 0.9434], ["N", 0.5487, 0.1153, 0.7031], ["O", 0.3363, 0.1751, 0.9607], ["O", 0.8948, 0.7656, 0.7472], ["O", 0.5304, 0.7131, 0.909], ["Al", 0.5186, 0.3268, 0.9497], ["O", 0.8354, 0.2011, 0.7977], ["O", 0.5813, 0.6734, 0.8337], ["O", 0.741, 0.6643, 0.7952], ["O", 0.3922, 0.6751, 0.7861], ["O", 0.0997, 0.2358, 0.8277], ["O", 0.8115, 0.1564, 0.7443], ["N", 0.1828, 0.9715, 0.7576], ["Zr", 0.4567, 0.6358, 0.8683], ["Zr", 0.6104, 0.9828, 0.7255], ["Al", 0.5315, 0.836, 0.6671], ["O", 0.2843, 0.4135, 0.7775], ["Al", 0.9936, 0.2423, 0.7346], ["O", 0.2064, 0.012, 0.702], ["Al", 0.5168, 0.5094, 0.7159], ["O", 0.7403, 0.0219, 0.6862], ["O", 0.498, 0.0467, 0.9612], ["O", 0.204, 0.6652, 0.7535], ["Al", 0.6838, 0.6596, 0.6641], ["Zr", 0.2326, 0.2098, 0.7752], ["O", 0.3706, 0.2493, 0.7452], ["O", 0.5629, 0.3831, 0.7003], ["Zr", 0.4859, 0.2294, 0.8313], ["O", 0.8085, 0.4614, 0.8003], ["Al", 0.0536, 0.882, 0.726], ["Al", 0.8419, 0.4499, 0.9368], ["Zr", 0.5119, 0.5659, 0.7917], ["Al", 0.7447, 0.0139, 0.8891], ["N", 0.5246, 0.4894, 0.9567], ["Al", 0.657, 0.1468, 0.9358], ["O", 0.8421, 0.7025, 0.9609], ["O", 0.925, 0.9262, 0.7071], ["Zr", 0.3694, 0.0753, 0.7325], ["O", 0.556, 0.9916, 0.6488], ["O", 0.4465, 0.828, 0.8585], ["Al", 0.3423, 0.797, 0.7737], ["O", 0.6712, 0.6689, 0.7015], ["Al", 0.0068, 0.6914, 0.6679], ["Zr", 0.6543, 0.6474, 0.9307], ["O", 0.5578, 0.0767, 0.8191]]}, "structure_after_r2scan": {"lattice_angstrom": [[9.567, 5.524, 0.0], [-9.567, 5.524, 0.0], [0.0, 0.0, 45.859]], "sites_fractional": [["Ga", 0.0001, 0.5023, 0.6129], ["Ga", 0.1681, 0.8366, 0.6111], ["Ga", 1.0, 0.0048, 0.6132], ["Ga", 0.1652, 0.3428, 0.6147], ["Ga", 0.3362, 0.667, 0.6137], ["Ga", 0.3346, 0.17, 0.6106], ["Ga", 0.5054, 0.4995, 0.61], ["Ga", 0.6665, 0.8307, 0.61], ["Ga", 0.5071, 0.0002, 0.6112], ["Ga", 0.6662, 0.3269, 0.6113], ["Ga", 0.8383, 0.6678, 0.6106], ["Ga", 0.8372, 0.1751, 0.611], ["N", 0.1699, 0.6695, 0.599], ["N", 0.3374, 0.0023, 0.5988], ["N", 0.1665, 0.1728, 0.5993], ["N", 0.3374, 0.5012, 0.599], ["N", 0.4995, 0.8298, 0.5971], ["N", 0.5009, 0.3315, 0.5968], ["N", 0.6717, 0.6667, 0.5968], ["N", 0.834, 0.0026, 0.5992], ["N", 0.6686, 0.1654, 0.5961], ["N", 0.8315, 0.4981, 0.598], ["N", 0.0015, 0.8389, 0.5976], ["N", 0.0035, 0.3402, 0.597], ["Ga", 0.1673, 0.6666, 0.5559], ["Ga", 0.3343, 0.0003, 0.5554], ["Ga", 0.1662, 0.1683, 0.556], ["Ga", 0.3331, 0.4999, 0.5559], ["Ga", 0.4992, 0.8324, 0.555], ["Ga", 0.5005, 0.333, 0.5547], ["Ga", 0.6675, 0.6665, 0.5546], ["Ga", 0.8338, 0.0008, 0.5556], ["Ga", 0.667, 0.1665, 0.5546], ["Ga", 0.8331, 0.4992, 0.5554], ["Ga", 1.0, 0.8344, 0.5551], ["Ga", 0.0009, 0.3347, 0.5552], ["N", 0.0, 0.5, 0.5412], ["N", 0.1667, 0.8333, 0.5412], ["N", 0.0, 0.0, 0.5412], ["N", 0.1667, 0.3333, 0.5412], ["N", 0.3333, 0.6667, 0.5412], ["N", 0.3333, 0.1667, 0.5412], ["N", 0.5, 0.5, 0.5412], ["N", 0.6667, 0.8333, 0.5412], ["N", 0.5, 0.0, 0.5412], ["N", 0.6667, 0.3333, 0.5412], ["N", 0.8333, 0.6667, 0.5412], ["N", 0.8333, 0.1667, 0.5412], ["Ga", 0.0, 0.5, 0.4986], ["Ga", 0.1667, 0.8333, 0.4986], ["Ga", 0.0, 0.0, 0.4986], ["Ga", 0.1667, 0.3333, 0.4986], ["Ga", 0.3333, 0.6667, 0.4986], ["Ga", 0.3333, 0.1667, 0.4986], ["Ga", 0.5, 0.5, 0.4986], ["Ga", 0.6667, 0.8333, 0.4986], ["Ga", 0.5, 0.0, 0.4986], ["Ga", 0.6667, 0.3333, 0.4986], ["Ga", 0.8333, 0.6667, 0.4986], ["Ga", 0.8333, 0.1667, 0.4986], ["N", 0.1667, 0.6667, 0.4846], ["N", 0.3333, 1.0, 0.4846], ["N", 0.1667, 0.1667, 0.4846], ["N", 0.3333, 0.5, 0.4846], ["N", 0.5, 0.8333, 0.4846], ["N", 0.5, 0.3333, 0.4846], ["N", 0.6667, 0.6667, 0.4846], ["N", 0.8333, 1.0, 0.4846], ["N", 0.6667, 0.1667, 0.4846], ["N", 0.8333, 0.5, 0.4846], ["N", 0.0, 0.8333, 0.4846], ["N", 1.0, 0.3333, 0.4846], ["Ga", 0.1667, 0.6667, 0.4419], ["Ga", 0.3333, 1.0, 0.4419], ["Ga", 0.1667, 0.1667, 0.4419], ["Ga", 0.3333, 0.5, 0.4419], ["Ga", 0.5, 0.8333, 0.4419], ["Ga", 0.5, 0.3333, 0.4419], ["Ga", 0.6667, 0.6667, 0.4419], ["Ga", 0.8333, 1.0, 0.4419], ["Ga", 0.6667, 0.1667, 0.4419], ["Ga", 0.8333, 0.5, 0.4419], ["Ga", 0.0, 0.8333, 0.4419], ["Ga", 1.0, 0.3333, 0.4419], ["N", 0.0, 0.5, 0.428], ["N", 0.1667, 0.8333, 0.428], ["N", 0.0, 0.0, 0.428], ["N", 0.1667, 0.3333, 0.428], ["N", 0.3333, 0.6667, 0.428], ["N", 0.3333, 0.1667, 0.428], ["N", 0.5, 0.5, 0.428], ["N", 0.6667, 0.8333, 0.428], ["N", 0.5, 0.0, 0.428], ["N", 0.6667, 0.3333, 0.428], ["N", 0.8333, 0.6667, 0.428], ["N", 0.8333, 0.1667, 0.428], ["Ga", 0.0, 0.5, 0.3853], ["Ga", 0.1667, 0.8333, 0.3853], ["Ga", 0.0, 0.0, 0.3853], ["Ga", 0.1667, 0.3333, 0.3853], ["Ga", 0.3333, 0.6667, 0.3853], ["Ga", 0.3333, 0.1667, 0.3853], ["Ga", 0.5, 0.5, 0.3853], ["Ga", 0.6667, 0.8333, 0.3853], ["Ga", 0.5, 0.0, 0.3853], ["Ga", 0.6667, 0.3333, 0.3853], ["Ga", 0.8333, 0.6667, 0.3853], ["Ga", 0.8333, 0.1667, 0.3853], ["N", 0.1667, 0.6667, 0.3713], ["N", 0.3333, 1.0, 0.3713], ["N", 0.1667, 0.1667, 0.3713], ["N", 0.3333, 0.5, 0.3713], ["N", 0.5, 0.8333, 0.3713], ["N", 0.5, 0.3333, 0.3713], ["N", 0.6667, 0.6667, 0.3713], ["N", 0.8333, 1.0, 0.3713], ["N", 0.6667, 0.1667, 0.3713], ["N", 0.8333, 0.5, 0.3713], ["N", 0.0, 0.8333, 0.3713], ["N", 1.0, 0.3333, 0.3713], ["H", 0.3333, 1.0, 0.3491], ["H", 0.1667, 0.1667, 0.3491], ["H", 0.3333, 0.5, 0.3491], ["H", 0.5, 0.8333, 0.3491], ["H", 0.6667, 0.6667, 0.3491], ["H", 0.6667, 0.1667, 0.3491], ["H", 0.8333, 0.5, 0.3491], ["H", 0.0, 0.8333, 0.3491], ["H", 1.0, 0.3333, 0.3491], ["Ga", 0.0021, 0.5042, 0.9964], ["Ga", 0.1651, 0.8297, 0.003], ["Ga", 0.9994, 0.9953, 0.0007], ["Ga", 0.1518, 0.3298, 0.9949], ["Ga", 0.3335, 0.6697, 0.9995], ["Ga", 0.3302, 0.1679, 0.0045], ["Ga", 0.4989, 0.5003, 0.9974], ["Ga", 0.6613, 0.8282, 0.9974], ["Ga", 0.5022, 0.0047, 0.0017], ["Ga", 0.675, 0.3358, 0.0033], ["Ga", 0.8294, 0.6659, 0.0009], ["Ga", 0.8295, 0.1633, 1.0], ["N", 0.1669, 0.6655, 0.0147], ["N", 0.3319, 0.0001, 0.0148], ["N", 0.1631, 0.1681, 0.0139], ["N", 0.3279, 0.4962, 0.0111], ["N", 0.5016, 0.8371, 0.0137], ["N", 0.5016, 0.3332, 0.014], ["N", 0.662, 0.6652, 0.014], ["N", 0.8309, 0.9947, 0.0124], ["N", 0.667, 0.1663, 0.0157], ["N", 0.8372, 0.5044, 0.0145], ["N", 0.9992, 0.8306, 0.0152], ["N", 0.9938, 0.3336, 0.0132], ["Ga", 0.1662, 0.6651, 0.0566], ["Ga", 0.3334, 0.9996, 0.0574], ["Ga", 0.165, 0.1679, 0.0565], ["Ga", 0.3319, 0.4985, 0.0548], ["Ga", 0.5005, 0.8333, 0.0562], ["Ga", 0.5011, 0.3349, 0.0568], ["Ga", 0.6657, 0.6666, 0.0561], ["Ga", 0.8322, 0.9987, 0.0557], ["Ga", 0.6673, 0.1665, 0.0575], ["Ga", 0.8357, 0.5017, 0.0566], ["Ga", 0.9995, 0.8328, 0.0572], ["Ga", 0.9998, 0.3342, 0.0555], ["N", 0.0, 0.5, 0.0706], ["N", 0.1667, 0.8333, 0.0706], ["N", 0.0, 0.0, 0.0706], ["N", 0.1667, 0.3333, 0.0706], ["N", 0.3333, 0.6667, 0.0706], ["N", 0.3333, 0.1667, 0.0706], ["N", 0.5, 0.5, 0.0706], ["N", 0.6667, 0.8333, 0.0706], ["N", 0.5, 0.0, 0.0706], ["N", 0.6667, 0.3333, 0.0706], ["N", 0.8333, 0.6667, 0.0706], ["N", 0.8333, 0.1667, 0.0706], ["Ga", 0.0, 0.5, 0.1133], ["Ga", 0.1667, 0.8333, 0.1133], ["Ga", 0.0, 0.0, 0.1133], ["Ga", 0.1667, 0.3333, 0.1133], ["Ga", 0.3333, 0.6667, 0.1133], ["Ga", 0.3333, 0.1667, 0.1133], ["Ga", 0.5, 0.5, 0.1133], ["Ga", 0.6667, 0.8333, 0.1133], ["Ga", 0.5, 0.0, 0.1133], ["Ga", 0.6667, 0.3333, 0.1133], ["Ga", 0.8333, 0.6667, 0.1133], ["Ga", 0.8333, 0.1667, 0.1133], ["N", 0.1667, 0.6667, 0.1272], ["N", 0.3333, 1.0, 0.1272], ["N", 0.1667, 0.1667, 0.1272], ["N", 0.3333, 0.5, 0.1272], ["N", 0.5, 0.8333, 0.1272], ["N", 0.5, 0.3333, 0.1272], ["N", 0.6667, 0.6667, 0.1272], ["N", 0.8333, 1.0, 0.1272], ["N", 0.6667, 0.1667, 0.1272], ["N", 0.8333, 0.5, 0.1272], ["N", 0.0, 0.8333, 0.1272], ["N", 1.0, 0.3333, 0.1272], ["Ga", 0.1667, 0.6667, 0.1699], ["Ga", 0.3333, 1.0, 0.1699], ["Ga", 0.1667, 0.1667, 0.1699], ["Ga", 0.3333, 0.5, 0.1699], ["Ga", 0.5, 0.8333, 0.1699], ["Ga", 0.5, 0.3333, 0.1699], ["Ga", 0.6667, 0.6667, 0.1699], ["Ga", 0.8333, 1.0, 0.1699], ["Ga", 0.6667, 0.1667, 0.1699], ["Ga", 0.8333, 0.5, 0.1699], ["Ga", 0.0, 0.8333, 0.1699], ["Ga", 1.0, 0.3333, 0.1699], ["N", 0.0, 0.5, 0.1839], ["N", 0.1667, 0.8333, 0.1839], ["N", 0.0, 0.0, 0.1839], ["N", 0.1667, 0.3333, 0.1839], ["N", 0.3333, 0.6667, 0.1839], ["N", 0.3333, 0.1667, 0.1839], ["N", 0.5, 0.5, 0.1839], ["N", 0.6667, 0.8333, 0.1839], ["N", 0.5, 0.0, 0.1839], ["N", 0.6667, 0.3333, 0.1839], ["N", 0.8333, 0.6667, 0.1839], ["N", 0.8333, 0.1667, 0.1839], ["Ga", 0.0, 0.5, 0.2265], ["Ga", 0.1667, 0.8333, 0.2265], ["Ga", 0.0, 0.0, 0.2265], ["Ga", 0.1667, 0.3333, 0.2265], ["Ga", 0.3333, 0.6667, 0.2265], ["Ga", 0.3333, 0.1667, 0.2265], ["Ga", 0.5, 0.5, 0.2265], ["Ga", 0.6667, 0.8333, 0.2265], ["Ga", 0.5, 0.0, 0.2265], ["Ga", 0.6667, 0.3333, 0.2265], ["Ga", 0.8333, 0.6667, 0.2265], ["Ga", 0.8333, 0.1667, 0.2265], ["N", 0.1667, 0.6667, 0.2405], ["N", 0.3333, 1.0, 0.2405], ["N", 0.1667, 0.1667, 0.2405], ["N", 0.3333, 0.5, 0.2405], ["N", 0.5, 0.8333, 0.2405], ["N", 0.5, 0.3333, 0.2405], ["N", 0.6667, 0.6667, 0.2405], ["N", 0.8333, 1.0, 0.2405], ["N", 0.6667, 0.1667, 0.2405], ["N", 0.8333, 0.5, 0.2405], ["N", 0.0, 0.8333, 0.2405], ["N", 1.0, 0.3333, 0.2405], ["H", 0.3333, 1.0, 0.2627], ["H", 0.1667, 0.1667, 0.2627], ["H", 0.3333, 0.5, 0.2627], ["H", 0.5, 0.8333, 0.2627], ["H", 0.6667, 0.6667, 0.2627], ["H", 0.6667, 0.1667, 0.2627], ["H", 0.8333, 0.5, 0.2627], ["H", 0.0, 0.8333, 0.2627], ["H", 1.0, 0.3333, 0.2627], ["O", 0.9006, 0.0856, 0.9092], ["O", 0.9033, 0.5243, 0.7481], ["O", 0.1013, 0.4886, 0.8087], ["O", 0.0033, 0.2178, 0.6975], ["Al", 0.5709, 0.367, 0.8876], ["O", 0.1133, 0.5082, 0.6979], ["Al", 0.2643, 0.5252, 0.6785], ["N", 0.0109, 0.5305, 0.9561], ["O", 0.1562, 0.0995, 0.9113], ["O", 0.5516, 0.4874, 0.6492], ["Al", 0.8021, 0.2899, 0.8751], ["O", 0.8053, 0.9042, 0.8689], ["N", 0.5818, 0.9756, 0.9117], ["O", 0.1395, 0.8511, 0.6511], ["Al", 0.7188, 0.0713, 0.8242], ["Al", 0.1987, 0.5085, 0.7758], ["Al", 0.8574, 0.6226, 0.7741], ["O", 0.6506, 0.2778, 0.7521], ["Al", 0.3305, 0.008, 0.9481], ["O", 0.3635, 0.6795, 0.6542], ["O", 0.0997, 0.0013, 0.8653], ["O", 0.6839, 0.3377, 0.9624], ["Al", 0.9747, 0.9877, 0.8933], ["O", 0.5561, 0.5179, 0.8894], ["N", 0.8904, 0.6708, 0.8538], ["Al", 0.6592, 0.294, 0.7144], ["O", 0.3563, 0.9955, 0.8595], ["Al", 0.2683, 0.0745, 0.8847], ["O", 0.3329, 0.7107, 0.9609], ["O", 0.0422, 0.391, 0.7518], ["O", 0.7541, 0.1203, 0.8611], ["N", 0.8196, 0.2878, 0.9152], ["Al", 0.171, 0.6836, 0.9386], ["O", 0.0418, 0.7152, 0.7057], ["O", 0.8099, 0.3212, 0.6948], ["O", 0.9611, 0.4008, 0.8559], ["O", 0.4416, 0.9376, 0.7535], ["Zr", 0.7993, 0.781, 0.8312], ["O", 0.2632, 0.4836, 0.8578], ["O", 0.0212, 0.029, 0.6546], ["O", 0.7855, 0.1404, 0.9607], ["Al", 0.9317, 0.2219, 0.9355], ["Al", 0.1351, 0.8863, 0.7949], ["O", 0.5635, 0.5653, 0.751], ["O", 0.2814, 0.8469, 0.8045], ["Al", 0.4797, 0.7944, 0.9344], ["O", 0.3225, 0.9927, 0.9111], ["O", 0.4928, 0.8019, 0.7043], ["O", 0.039, 0.9806, 0.9614], ["O", 0.331, 0.1761, 0.6525], ["Al", 0.4032, 0.9103, 0.8331], ["Zr", 0.8312, 0.3315, 0.7694], ["Al", 0.1021, 0.074, 0.8321], ["O", 0.6181, 0.2675, 0.6496], ["O", 0.7543, 0.9425, 0.8093], ["O", 0.5356, 0.2543, 0.9174], ["O", 0.7737, 0.527, 0.9126], ["Al", 0.8339, 0.0394, 0.7755], ["Al", 0.5027, 0.317, 0.6651], ["O", 0.3688, 0.4777, 0.6972], ["O", 0.0139, 0.7026, 0.796], ["O", 0.9974, 0.9233, 0.8108], ["O", 0.0532, 0.7239, 0.9163], ["Zr", 0.9543, 0.5567, 0.8289], ["Al", 0.0617, 0.5811, 0.7277], ["Al", 0.9084, 0.678, 0.8931], ["Al", 0.1758, 0.0199, 0.666], ["Al", 0.6809, 0.1484, 0.6711], ["O", 0.8473, 0.222, 0.6494], ["O", 0.3973, 0.2429, 0.8685], ["Al", 0.1548, 0.1502, 0.9466], ["O", 0.1805, 0.8489, 0.961], ["O", 0.2574, 0.0957, 0.8123], ["O", 0.1462, 0.3971, 0.652], ["O", 0.4769, 0.3601, 0.8075], ["O", 0.6627, 0.3201, 0.8611], ["Al", 0.7654, 0.7832, 0.7303], ["O", 0.8974, 0.8205, 0.9117], ["O", 0.6488, 0.7832, 0.6497], ["N", 0.0959, 0.2691, 0.9562], ["O", 0.7211, 0.8917, 0.7503], ["O", 0.3118, 0.7497, 0.9114], ["Al", 0.4069, 0.9078, 0.8911], ["Al", 0.1056, 0.384, 0.8384], ["Al", 0.9109, 0.042, 0.6848], ["O", 0.8468, 0.6789, 0.6524], ["O", 0.0216, 0.1287, 0.7615], ["O", 0.6196, 0.7892, 0.958], ["Al", 0.9753, 0.3634, 0.6748], ["O", 0.9895, 0.5309, 0.6523], ["Al", 0.9988, 0.815, 0.9435], ["N", 0.5462, 0.1072, 0.7035], ["O", 0.3317, 0.1687, 0.9607], ["O", 0.8883, 0.7538, 0.7478], ["O", 0.5274, 0.7039, 0.9091], ["Al", 0.5175, 0.3194, 0.9501], ["O", 0.8319, 0.1893, 0.7983], ["O", 0.5724, 0.657, 0.8338], ["O", 0.7332, 0.6492, 0.7957], ["O", 0.3857, 0.6614, 0.7863], ["O", 0.0919, 0.2228, 0.8288], ["O", 0.8079, 0.1457, 0.7447], ["N", 0.1764, 0.9579, 0.7576], ["Zr", 0.4502, 0.6219, 0.8689], ["Zr", 0.6069, 0.9734, 0.7262], ["Al", 0.5321, 0.8323, 0.6677], ["O", 0.2789, 0.3997, 0.7776], ["Al", 0.9894, 0.23, 0.7351], ["O", 0.1991, 0.0016, 0.7023], ["Al", 0.5141, 0.5026, 0.716], ["O", 0.7351, 0.0119, 0.6862], ["O", 0.495, 0.0459, 0.9616], ["O", 0.1993, 0.6532, 0.7535], ["Al", 0.6827, 0.6539, 0.6644], ["Zr", 0.2288, 0.1963, 0.7754], ["O", 0.3688, 0.2337, 0.7459], ["O", 0.5611, 0.3758, 0.701], ["Zr", 0.4799, 0.2156, 0.8319], ["O", 0.8043, 0.4494, 0.801], ["Al", 0.0457, 0.8709, 0.7265], ["Al", 0.8407, 0.4417, 0.9371], ["Zr", 0.5046, 0.5515, 0.7921], ["Al", 0.7355, 0.9992, 0.8893], ["N", 0.5223, 0.4816, 0.957], ["Al", 0.651, 0.1394, 0.9356], ["O", 0.8384, 0.696, 0.9613], ["O", 0.9176, 0.9155, 0.7079], ["Zr", 0.3611, 0.0597, 0.7325], ["O", 0.5537, 0.986, 0.649], ["O", 0.4432, 0.8166, 0.8586], ["Al", 0.3367, 0.784, 0.7738], ["O", 0.6682, 0.6607, 0.7017], ["Al", 0.0052, 0.686, 0.6681], ["Zr", 0.6506, 0.6386, 0.9309], ["O", 0.5525, 0.065, 0.8195]]}, "definitions": "The barrier for holes is the channel's valence edge less the insulator's, and that for electrons is the insulator's conduction edge less the channel's. By our own rule, the glass's valence edge passes over one filled level for every 20 anions, which in oxides usually puts it 0.2 to 0.7 eV under the highest, and with nitrogen can put it further. Its conduction edge passes over up to as many empty levels that are spread over fewer than ten atoms.", "notes_on_the_results": {"known_limit": "Against 12 measured cases on GaN and SiC, ten of this method's conduction edges were within about 0.8 eV, as often high as low. MgO's was about 3 eV too low, and that of an oxide of Al and Ti 1.5 eV too high. So a change in the barrier for electrons between insulators was no better than predicting none. "}, "run_times": ["r²SCAN and HSE06 on the channel's crystal (4 atoms): 11 s on 16 vCPUs (Intel Xeon).", "melt, quench and vibrations of the glass with PET-MAD, 6 runs (116 atoms): 2,374 to 2,609 s each on 4 vCPUs (AMD EPYC).", "r²SCAN relaxation of the glass in the DFT code, 6 runs (116 atoms): 86 to 431 s each on 16 vCPUs (AMD EPYC, Intel Xeon).", "levels of the glass in the DFT code, once with HSE06 and twice with dielectric-dependent PBE0, 6 runs (116 atoms): 149 to 804 s each on 16 vCPUs (AMD EPYC, Intel Xeon).", "melt and quench of the insulator on the channel with PET-MAD, 10 runs (303 atoms): 665 to 1,702 s each on 16 vCPUs (AMD EPYC, Intel Xeon).", "r²SCAN relaxation of the stack in the DFT code, 10 runs (393 atoms): 339 to 525 s each on 16 vCPUs (AMD EPYC, Intel Xeon)."]}